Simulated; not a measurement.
{"formula": "CaMgCo2F8", "space_group": "Cmmm", "property": "relaxed structure and formation energy", "method": {"name": "r²SCAN+U (U = 2.3 eV on Co)", "program": "dft", "known_error": "On oxides and halides with a U in our tests, it missed measured formation enthalpies by 0.03 eV per atom and volumes by 1% on average. Its competing phases and elements may have used any of our builds. Put on one zero, their energies agreed within 0.13 meV per atom in nine of ten, but about one magnetic run in fifty ended in another state."}, "notes": ["A learned potential took the relaxation's first steps, and DFT finished it. No distortion of lower symmetry was looked for, except any that an order of spins or orbitals brings, so the crystal may be unstable against one.", "The hull is built from a list of measured and predicted phases of these elements, in the same method. Most of those were relaxed by a learned potential and then loosely by DFT, which in a few left the potential's cell as it was.", "The energies of the metals with a U, and of O₂, F₂ and Cl₂, each have a shift that is fitted to measured formation enthalpies.", "In our tests on fluorides of Cr and Co, the method favoured the metal's higher valence by about 0.2 eV per metal atom, which bears on the energy above the hull.", "A label such as F1 counts that element's sites, in the structure's order.", "The formation energy is relative to fcc Ca, hcp Mg, Co's fitted energy and F₂'s fitted energy.", "Our list of phases has no other structure of this formula, so none was compared.", "Its gap is called direct or indirect in the zone of the magnetic cell, which is twice as large as the crystal's primitive cell and folds its bands.", "In our tests on five chlorides and bromides, the gap in r²SCAN with a U was up to 1.5 eV too narrow. We have tested no fluoride, whose gap may be several eV too narrow.", "r²SCAN+U can choose the wrong magnetic order, or give one to a crystal that really has none."], "caution": "Some of these results are doubtful; see the notes after them.", "structure": {"cell": {"a": 6.7, "b": 6.831, "c": 6.514}, "sites": [["Ca", "2a", 0, 0, 0], ["Mg", "2d", 0, 0, 0.5], ["Co", "4l", 0, 0.5, 0.2604], ["F", "4i", 0, 0.3216, 0], ["F", "4j", 0, 0.2992, 0.5], ["F", "8o", 0.2, 0, 0.2747]], "relaxed_in": "r²SCAN+U (U = 2.3 eV on Co)", "before_relaxation": {"source": "a calculated one from the Alexandria database", "space_group": "Cmmm", "cell": {"a": 6.78, "b": 6.927, "c": 6.582}, "sites": [["Ca", "2a", 0, 0, 0], ["Mg", "2d", 0, 0, 0.5], ["Co", "4l", 0, 0.5, 0.2598], ["F", "4i", 0, 0.3214, 0], ["F", "4j", 0, 0.3002, 0.5], ["F", "8o", 0.2003, 0, 0.2738]]}}, "values": {"formation_energy_eV_per_atom": -3.17, "energy_above_hull_meV_per_atom": 39, "band_gap_eV": 3.99, "gap_is_direct": false, "least_direct_gap_eV": 4.01, "density_g_per_cm3": 3.72, "volume_Å3_per_atom": 12.42, "magnetic_order": "antiferromagnetic", "kind_of_order_is_decided_in_this_method": true, "net_moment_μB_per_formula_unit": 0.0, "dimensions_of_bonding": 3, "is_polar": false, "nearest_neighbours_Å": {"Mg–F": 1.99, "Co–F": 2.01, "Ca–F": 2.2}, "neighbours": {"Ca": "6 F (2 at 2.20 and 4 at 2.24 Å) [CaF₆ octahedron, angles 74 to 106°]", "Mg": "6 F (4 at 1.99 and 2 at 2.04 Å) [MgF₆ octahedron, angles 85 to 95°]", "Co": "6 F (2 at 2.01, 2 at 2.08 and 2 at 2.09 Å) [CoF₆ octahedron, angles 71 to 103°]", "F1": "2 Co at 2.09 Å and 1 Ca at 2.20 Å", "F2": "1 Mg at 2.04 Å and 2 Co at 2.08 Å", "F3": "1 Mg at 1.99 Å, 1 Co at 2.01 Å and 1 Ca at 2.24 Å"}, "shortest_distances_of_other_pairs_Å": {"Co–Co": 3.12, "Ca–Mg": 3.26, "Mg–Co": 3.7, "Ca–Co": 3.75}, "lowest_mixture_of_other_formulas": [{"formula": "CoF2", "space_group": "P4_2/mnm", "share_of_atoms": 0.5, "formation_energy_eV_per_atom": -2.363, "structure_is_from": "the Materials Project"}, {"formula": "CaF2", "space_group": "Fm-3m", "share_of_atoms": 0.25, "formation_energy_eV_per_atom": -4.259, "structure_is_from": "the Materials Project"}, {"formula": "MgF2", "space_group": "P4_2/mnm", "share_of_atoms": 0.25, "formation_energy_eV_per_atom": -3.849, "structure_is_from": "the Materials Project"}], "energy_above_that_mixture_meV_per_atom": 39}, "notes_on_the_results": {"notes": ["Through its 6 F, Ca shares edges with 2 Mg, and corners with 8 Co. Through its 6 F, Mg shares edges with 2 Ca, and corners with 8 Co. Through its 6 F, Co shares edges with 2 Co, and corners with 4 Ca and 4 Mg.", "Occupations of the d shells' natural orbitals, out of 1 for each spin, with U = 2.3 eV on Co: Co, majority 1.00 × 5 and minority 1.00 × 2, 0.09, 0.08, 0.03.", "The electrons with a U may settle in several states, and this is the lowest that a search found in this cell."]}, "run_times": {"relaxation_and_ground_state": ["The learned potential PET-OMat, first guess at the structure, which DFT may not use (12 atoms): 9 s on 4 vCPUs (AMD EPYC).", "r²SCAN+U single point, 21 runs: from 7 s (12 atoms, 72 k-points, light settings) to 35 s (12 atoms, 256 k-points, spin-polarised) on 4 vCPUs (AMD EPYC), summing to 6.2 min.", "r²SCAN+U single point (24 atoms, 128 k-points, spin-polarised): 22 s on 16 vCPUs (AMD EPYC).", "r²SCAN+U search for the lowest filling of the orbitals, 2 runs (spin-polarised, light settings): 12 s (24 atoms, 12 k-points) and 43 s (12 atoms, 3×3×3 k-mesh) on 4 vCPUs (AMD EPYC).", "r²SCAN+U relaxation (12 atoms, 72 k-points, spin-polarised, 5 steps): 10 s on 16 vCPUs (AMD EPYC).", "r²SCAN+U single point with band energies, 2 runs (24 atoms, 128 k-points, spin-polarised): 24 s (bands at 30 k-points) and 59 s (bands at 93 k-points) on 16 vCPUs (AMD EPYC).", "Together these used 60 vCPU-minutes."]}}